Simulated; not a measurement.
{"formula": "BaAuTeF", "space_group": "P4/nmm", "property": "Seebeck coefficient against doping and temperature", "of": {"carriers": "holes"}, "method": {"name": "Boltzmann equation at a constant relaxation time, on r²SCAN's bands with spin–orbit coupling and without rVV10", "program": "The DFT code and BoltzTraP2 26.3.1", "known_error": "In our tests on 18 doped crystals with gaps under 1 eV in r²SCAN, it missed 76 measured coefficients by 24 μV/K in the median, and nine in ten by under 100. Our checks add no k-points between the lines that a note describes, so a value can occasionally be off by several times what they show, above all where many bands cross near an edge, as in a supercell."}, "notes": ["Each mass is that of one parabolic band with as many holes and the same conductivity or Seebeck coefficient. Those are of the holes alone, and count the undoped crystal's own among them.", "While one sign of carrier conducts, the coefficient depends on how the relaxation time changes with energy, and not on its length. The second set of values has scattering in proportion to the density of states, which in doped crystals missed measurements by more, nearly always falling short, and sometimes had the wrong sign.", "The highest power factor is sought among the dopings of 10¹⁷ to 10²¹ per cm³ that give the coefficient the carriers' own sign, and leave the Fermi level within 0.5 eV of the gap.", "Doping only moves the Fermi level in the static crystal's bands, which is crude at 10²¹ per cm³. Phonon drag and polarons are left out, and whether the crystal can be so doped or so heated isn't calculated.", "The remaining notes are on the crystal's structure and ground state.", "Without spin–orbit coupling, a narrow gap in r²SCAN+rVV10 of a compound of Sb, Te, Hg or Tl can be too wide as well as too narrow."], "caution": "Some of these results are doubtful; see the notes after them.", "values": {"net_doping_per_cm3": [1e+18, 1e+19, 1e+20, 1e+21], "seebeck_coefficient_microvolt_per_K": {"300 K": [508, 310, 126, 40], "600 K": [596, 400, 211, 72], "900 K": [326, 450, 264, 98]}, "seebeck_coefficient_with_scattering_by_density_of_states_microvolt_per_K": {"300 K": [479, 282, 98, 28], "600 K": [550, 354, 163, 45], "900 K": [40, 390, 211, 61]}, "seebeck_coefficient_by_axis_microvolt_per_K": {"a": {"300 K": [508, 310, 126, 40], "600 K": [596, 400, 211, 72], "900 K": [332, 450, 263, 97]}, "c": {"300 K": [425, 230, 130, 84], "600 K": [629, 464, 310, 148], "900 K": [-391, 489, 380, 180]}}, "conductivity_over_relaxation_time_1e18_per_ohm_m_s": {"300 K": [0.04, 0.39, 3.6, 28], "600 K": [0.034, 0.34, 3.2, 27], "900 K": [0.049, 0.31, 3.0, 26]}, "conductivity_over_relaxation_time_by_axis_1e18_per_ohm_m_s": {"a": {"300 K": [0.059, 0.59, 5.4, 43], "600 K": [0.051, 0.51, 4.9, 41], "900 K": [0.073, 0.47, 4.5, 39]}, "c": {"300 K": [0.00017, 0.0016, 0.0073, 0.24], "600 K": [0.00013, 0.0013, 0.013, 0.29], "900 K": [0.0012, 0.0019, 0.019, 0.34]}}, "undoped_seebeck_coefficient_microvolt_per_K": {"600 K": -191, "900 K": -132}, "undoped_seebeck_coefficient_with_scattering_by_density_of_states_microvolt_per_K": {"600 K": -491, "900 K": -354}, "undoped_seebeck_coefficient_by_axis_microvolt_per_K": {"a": {"600 K": -177, "900 K": -125}, "c": {"600 K": -774, "900 K": -526}}, "undoped_conductivity_over_relaxation_time_1e18_per_ohm_m_s": {"600 K": 0.0016, "900 K": 0.043}, "undoped_conductivity_over_relaxation_time_by_axis_1e18_per_ohm_m_s": {"a": {"600 K": 0.0024, "900 K": 0.063}, "c": {"600 K": 0.00011, "900 K": 0.0023}}, "undoped_carriers_of_each_sign_per_cm3": {"600 K": 1.8e+16, "900 K": 5.1e+17}, "fermi_level_below_the_valence_band_top_eV": {"300 K": [-0.09, -0.03, 0.05, 0.27], "600 K": [-0.24, -0.12, 0.01, 0.26], "900 K": [-0.39, -0.23, -0.04, 0.24]}, "conductivity_mass_in_electron_masses": {"300 K": [0.71, 0.72, 0.79, 0.99], "600 K": [0.82, 0.83, 0.87, 1.0], "900 K": [0.91, 0.91, 0.93, 1.1]}, "seebeck_mass_in_electron_masses": {"300 K": [1.1, 1.1, 1.0, 1.3], "600 K": [1.1, 1.1, 1.1, 1.2], "900 K": [1.2, 1.2, 1.2, 1.2]}, "highest_power_factor_over_relaxation_time_1e10_W_per_m_K2_s": {"300 K": null, "600 K": 18, "900 K": 29}, "doping_at_that_power_factor_per_cm3": {"300 K": null, "600 K": 5e+20, "900 K": 5e+20}, "seebeck_coefficient_at_that_power_factor_microvolt_per_K": {"300 K": null, "600 K": 114, "900 K": 149}, "with_a_coefficient_of_at_least_100_microvolt_per_K": {"highest_power_factor_over_relaxation_time_1e10_W_per_m_K2_s": {"300 K": 6.0}, "doping_at_that_power_factor_per_cm3": {"300 K": 6e+19}, "seebeck_coefficient_at_that_power_factor_microvolt_per_K": {"300 K": 163}}, "gap_of_these_bands_eV": 0.85}, "structure": {"origin_choice": 2, "cell": {"a": 4.563, "c": 9.161}, "sites": [["Ba", "2c", 0.25, 0.25, 0.3486], ["Au", "2a", 0.75, 0.25, 0], ["Te", "2c", 0.25, 0.25, 0.8128], ["F", "2b", 0.75, 0.25, 0.5]], "relaxed_in": "r²SCAN+rVV10", "starting_structure": "a calculated one from the Alexandria database"}, "ground_state": {"method": "r²SCAN+rVV10", "program": "dft", "energy_above_hull_meV_per_atom": 56, "magnetic_order": "none"}, "notes_on_the_results": {"notes": ["The undoped crystal's own electrons and holes change the coefficient by 10 μV/K or more up to 10¹⁸ per cm³ at 900 K, and the second set's often at heavier doping and lower temperature too. Those values hang on the gap, and on giving electrons and holes the same relaxation time. r²SCAN usually makes a gap too narrow. HSE06 gives these bands a gap of 1.33 eV.", "The bands have a gap of 0.85 eV, against a gap of 0.90 eV without spin–orbit coupling.", "Within 0.3 eV of their top, the valence bands have maxima at Γ (one valley) and at Γ (one valley, 0.15 eV lower).", "The sums count the calculated bands' states within 1.2 eV of the band edges, with BoltzTraP2's limit on the Fermi function's argument (fd._FD_XMAX) set to 60. For the second set, our script finds the mean squared velocity at each energy in bins of 0.005 meV, on up to eight randomly shifted k-meshes.", "BoltzTraP2 interpolated the bands from 174 k-points that symmetry leaves distinct, and misses further points near the edges by about 1 meV. The crystal's lattice planes lie up to 9.2 Å apart, so each k-point near a band edge was put on a line of 12 across the zone, at right angles to those planes. As a check, the sums were repeated with lines of half as many, and with a Fourier series that is smoother from one line to the next, each time with other random shifts. That changes the given tables of Seebeck coefficients and conductivities by 4% or less, with a coefficient's size taken as at least 86 μV/K and at most 500. Any that it changes by over 5%, or doesn't give, is null, as is an axis's coefficient wherever its conductivity is. So is any mass or power factor that rests on one, or itself changes by over 10%, or whose best doping isn't settled.", "The undoped values hang on the gap, and the coefficient above all on the assumption that electrons and holes have the same relaxation time. At 600 K they hold only for a perfect crystal, since a real one's defects can outnumber so few carriers. At 300 K so few carriers cross the gap that they aren't given.", "The values without an axis are for grains of all orientations side by side. It can conduct under 5% as well along c as it does at best, so the coefficient there is of little use, and a few carriers of the other sign can set it."]}, "run_times": {"this_property": ["r²SCAN single point, 2 runs (8 atoms): 6 s (75 k-points) and 9 s (192 k-points) on 4 vCPUs (Intel Xeon).", "r²SCAN single point with band energies, 6 runs (8 atoms, 128 k-points): from 9 s (bands at 3 k-points) to 19 s (bands at 72 k-points) on 4 vCPUs, summing to 67 s.", "r²SCAN+SOC single point with band energies, 3 runs (8 atoms, 100 k-points): from 8 s (bands at 50 k-points) to 17 s (bands at 43 k-points) on 16 vCPUs, summing to 38 s.", "r²SCAN+SOC single point with band energies (8 atoms, 100 k-points, bands at 81 k-points): 3.8 min on 4 vCPUs (Intel Xeon).", "BoltzTraP2, band interpolation and Boltzmann transport, 3 runs (8 atoms, 6 bands): from 11 s (174 irreducible k-points) to 12 s (136 irreducible k-points) on 4 vCPUs (AMD EPYC), summing to 34 s.", "BoltzTraP2, band interpolation and search for valleys (8 atoms, 6 bands, 99 irreducible k-points): 2 s on 4 vCPUs (Intel Xeon).", "Together these used 33 vCPU-minutes."]}}